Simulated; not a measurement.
{"formula": "Ba3TaO6", "space_group": "C2/m", "property": "surface energy and work function", "of": {"face": "(1 1 0)", "termination": "half a plane of Ba, with O at 1.06 Å beneath it as cut"}, "method": {"name": "r²SCAN on a slab", "program": "dft"}, "notes": ["The cut leaves half of one plane on each side, and a face that ends in a whole plane can have very different values.", "The slab is bare and stoichiometric. A learned potential (PET-OMat) chose its cut and starting positions, from which r²SCAN relaxed it, with its middle held.", "The values leave out spin–orbit coupling.", "The remaining notes are on the crystal's structure and ground state.", "r²SCAN can give a metal moments that are too large, or that the real one lacks, and can choose the wrong order."], "caution": "Some of these results are doubtful; see the notes after them.", "values": {"surface_energy_J_per_m2": null, "work_function_eV": null}, "structure": {"cell": {"a": 10.619, "b": 6.17, "c": 6.361, "beta": 122.88}, "sites": [["Ba", "2a", 0, 0, 0], ["Ba", "4i", 0.2412, 0, 0.7218], ["Ta", "2d", 0, 0.5, 0.5], ["O", "4i", 0.2928, 0, 0.1888], ["O", "8j", 0.064, 0.2738, 0.3538]], "relaxed_in": "r²SCAN", "starting_structure": "a calculated one from the Alexandria database", "slab": {"atoms": 60, "thickness_A": 15.2, "surface_cell": {"a": 6.36, "b": 10.86, "gamma": 86.9}}}, "ground_state": {"method": "r²SCAN", "program": "dft", "energy_above_hull_meV_per_atom": 104, "magnetic_order": "ferromagnetic", "kind_of_order_is_decided_in_this_method": false}, "notes_on_the_results": {"notes": ["More than 3.5 Å below the face, neighbouring atoms move 0.5 Å against each other as the slab relaxes, so it may no longer be a piece of this crystal. So its figures are unreliable, and none is given as a value.", "The cut breaks 20.3 Ba–O (2.59 to 3.19 Å) bonds per nm², besides 5.8 Ba–O (3.45 Å) contacts, for the two new faces together.", "The remaining notes are on the crystal's structure and ground state.", "The magnetic order is undecided, since the lowest states are too close to rank with confidence.", "The crystal's carriers and moments are those of holes in its anions' p bands. A functional without exact exchange spreads such holes too far, and so can a hybrid on the same symmetric structure. A real crystal would probably trap them, on single anions or in bonds between two, and not be a magnetic metal."], "on_the_method": {"known_error": "None applies, since it gives no value."}}, "run_times": {"this_property": ["The learned potential PET-OMat, first guess at the structure, which DFT may not use (10 atoms): 10 s on 4 vCPUs (AMD EPYC).", "The learned potential PET-OMat, screening and relaxations of candidate slabs, 4 runs (at most 96 atoms): from 2.0 min (1 face) to 7.7 min (13 faces) on 16 vCPUs, summing to 14 min.", "r²SCAN relaxation in a fixed cell, 5 runs (spin-polarised, cell with vacuum): from 2.2 min (40 atoms, 30 k-points, 8 steps) to 5.9 min (40 atoms, 24 k-points, 12 steps) on 16 vCPUs (AMD EPYC), summing to 17 min.", "r²SCAN single point, 6 runs: from 73 s (40 atoms, 63 k-points, cell with vacuum) to 4.7 min (40 atoms, 54 k-points, spin-polarised, cell with vacuum) on 16 vCPUs (AMD EPYC), summing to 16 min.", "r²SCAN single point, 2 runs (10 atoms, 1,323 k-points): 1.9 min and 5.5 min (spin-polarised) on 4 vCPUs (Intel Xeon Platinum 8488C).", "r²SCAN single point with band energies, 2 runs (40 atoms, cell with vacuum): 87 s (63 k-points, bands at 20 k-points) and 4.8 min (54 k-points, bands at 17 k-points, spin-polarised) on 16 vCPUs (AMD EPYC).", "Together these used 15 vCPU-hours.", "These runs were for 4 cuts of its faces together."]}}